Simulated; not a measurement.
{"formula": "Rb3InPu3S8", "space_group": "R-3m", "property": "plasma frequency and Fermi velocity", "method": {"name": "r²SCAN+rVV10", "program": "The DFT code and BoltzTraP2 26.3.1", "known_error": "In our tests on 28 metals, its plasma frequencies missed the measured ones by 13% in the median and were mostly too high, most of all in the magnets Fe and FeSn, at 1.7 and 2.6 times the measured."}, "notes": ["BoltzTraP2 interpolated the bands from 165 irreducible k-points. The sums over the Fermi surface are at 300 K, without spin–orbit coupling. The plasma frequency is Drude's, unscreened. All electrons are taken to have one mean free path λ, which isn't calculated. Correlations that make electrons heavier are left out.", "In reality an actinide's 5f bands are much changed by spin–orbit coupling and by correlation, which are left out, so these figures are only a rough guide wherever those bands reach the Fermi level.", "These are the figures of the magnetic order that is given, and can change much with that order.", "The remaining notes are on the crystal's structure and ground state.", "A partly filled 5f shell has several states in r²SCAN, and a calculation can end in one that is up to 0.1 eV per atom above the lowest, with another gap and another ranking of the magnetic orders.", "r²SCAN+rVV10 can give a metal moments that are too large, or that the real one lacks, and can choose the wrong order."], "caution": "Some of these results are doubtful; see the notes after them.", "structure": {"cell": {"a": 8.071, "c": 23.102}, "sites": [["Rb", "9d", 0.5, 0, 0.5], ["In", "3a", 0, 0, 0], ["Pu", "9e", 0.5, 0, 0], ["S", "6c", 0, 0, 0.2684], ["S", "18h", 0.1618, 0.8382, 0.0622]], "relaxed_in": "r²SCAN+rVV10", "starting_structure": "a calculated one from the Alexandria database"}, "values": {"plasma_frequency_eV": 0.27, "rms_fermi_velocity_1e5_m_per_s": 0.37, "resistivity_times_mean_free_path_1e-16_ohm_m2": 349, "lowest_plasma_frequency_eV": 0.04, "highest_plasma_frequency_eV": 0.33, "resistivity_times_mean_free_path_along_best_axis_1e-16_ohm_m2": 241, "resistivity_times_mean_free_path_along_worst_axis_1e-16_ohm_m2": null, "spin_polarisation_of_current_percent": 100}, "ground_state": {"method": "r²SCAN+rVV10", "program": "dft", "energy_above_hull_meV_per_atom": 34, "magnetic_order": "ferromagnetic", "kind_of_order_is_decided_in_this_method": false}, "notes_on_the_results": {"notes": ["The plasma frequency is 0.33 eV in the ab plane and 0.04 along c, with a root mean square of 0.27.", "The resistivity times λ is 241 × 10⁻¹⁶ Ω m² in the ab plane and 3200 along c, with a harmonic mean of 349. A product of over 999 isn't given as a value, since it is only rough, and the k-mesh's noise can make it far too low.", "The mean plasma frequency is 0.27 eV for the majority spin and 0.00 eV for the minority spin, which add in squares. In these sums the two spins have 0.59 and 0.00 states per eV and atom. With one relaxation time, the current's spin polarisation is 100%, in favour of the majority spin.", "A plasma frequency under 0.2 eV may be mostly the k-mesh's noise.", "The remaining notes are on the crystal's structure and ground state.", "The ground state's moments on plutonium are the spins alone, without the orbital moments that spin–orbit coupling brings. The real moments on plutonium, and their order, may be quite different, or they may vanish.", "The magnetic order is undecided, since the lowest states are too close to rank with confidence.", "The ground state's Fermi level lies less than 0.1 eV below a gap of about 0.4 eV, with 1 hole between them for every 15 atoms. r²SCAN puts the filled 5f levels of plutonium too high and the empty ones too low, which can close a gap, and then makes its magnetic order unreliable.", "Spin–orbit coupling takes the ground state's density of states at the Fermi level from 0.55 to 0.68 per eV per atom."]}, "run_times": {"this_property": ["r²SCAN+rVV10 single point with band energies, 5 runs (15 atoms, 6×6×6 k-mesh, spin-polarised): from 38 s (bands at 28 k-points) to 3.0 min (bands at 320 k-points) on 16 vCPUs, summing to 9.5 min.", "BoltzTraP2, band interpolation and Boltzmann transport, 3 runs (15 atoms, 6 bands): from 2 s (165 irreducible k-points) to 3 s (55 irreducible k-points) on 4 vCPUs (AMD EPYC), summing to 8 s.", "Together these used 2.5 vCPU-hours."]}}